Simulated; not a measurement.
{"formula": "La3Ga5SnO14", "space_group": "P321", "property": "surface energy and band edges", "of": {"face": "(1 0 -1 1)", "terminations": ["La, with 2 O at 0.13 Å beneath it as cut", "O, with Ga at 0.54 Å beneath it as cut"]}, "method": {"name": "r²SCAN on a slab", "program": "dft"}, "notes": ["The cut breaks 12.3 La–O (2.44 to 2.92 Å), 4.1 Ga–O (1.84 to 1.85 Å) and 1.4 Sn–O (2.06 Å) bonds per nm², for the two new faces together.", "The slab's two sides differ, so its energy and stress are their means, and any pair of numbers is in the order of the terminations.", "The slab is bare and stoichiometric. A learned potential (PET-OMat) chose its cut.", "The values leave out spin–orbit coupling.", "The remaining notes are on the crystal's structure and ground state.", "The gap in r²SCAN is typically 20 to 30% too narrow, by our tests."], "caution": "Some of these results are doubtful; see the notes after them.", "values": {"mean_surface_energy_J_per_m2": null, "ionisation_energy_eV": null, "electron_affinity_eV": null}, "structure": {"cell": {"a": 8.281, "c": 5.167}, "sites": [["La", "3e", 0.4279, 0, 0], ["Ga", "2d", "1/3", "2/3", 0.4697], ["Ga", "3f", 0.7558, 0, 0.5], ["Sn", "1a", 0, 0, 0], ["O", "2d", "1/3", "2/3", 0.8191], ["O", "6g", 0.0828, 0.2266, 0.7585], ["O", "6g", 0.147, 0.6886, 0.3049]], "relaxed_in": "r²SCAN", "starting_structure": "a measured one from the Crystallography Open Database", "slab": {"atoms": 115, "thickness_A": 21.0, "surface_cell": {"a": 8.28, "b": 9.76, "gamma": 64.9}}}, "ground_state": {"method": "r²SCAN", "program": "dft", "energy_above_hull_meV_per_atom": 0, "magnetic_order": "none"}, "notes_on_the_results": {"notes": ["As cut, the slab has an electric field inside, from a polar cut or from charge that passes between its sides, and it wasn't relaxed. Another termination of this face needn't have one. Such a field tilts a slab's levels, and makes its energy depend on its thickness. So its figures are unreliable, and none is given as a value."], "on_the_method": {"known_error": "None applies, since it gives no value."}}, "run_times": {"this_property": ["The learned potential PET-OMat, first guess at the structure, which DFT may not use (23 atoms): 9 s on 4 vCPUs (AMD EPYC).", "The learned potential PET-OMat, screening and relaxations of candidate slabs, 4 runs: from 78 s (at most 128 atoms, 1 face) to 6.5 min (at most 128 atoms, 12 faces) on 16 vCPUs, summing to 13 min.", "r²SCAN single point, 18 runs: from 13 s (46 atoms, 6 k-points, cell with vacuum) to 10 min (138 atoms, 36 k-points, cell with vacuum) on 16 vCPUs (AMD EPYC), summing to 57 min.", "r²SCAN single point, 2 runs (23 atoms): 24 s (54 k-points) and 66 s (108 k-points) on 4 vCPUs (AMD EPYC).", "r²SCAN single point, 2 runs (23 atoms): 31 s (72 k-points) and 39 s (48 k-points) on 4 vCPUs.", "r²SCAN single point (92 atoms, 9 k-points, cell with vacuum): 72 s on 16 vCPUs (Intel Xeon).", "r²SCAN relaxation in a fixed cell (92 atoms, 4 k-points, cell with vacuum, 8 steps): 2.1 min on 16 vCPUs (AMD EPYC).", "r²SCAN relaxation in a fixed cell, 5 runs (cell with vacuum): from 46 s (69 atoms, 4 k-points, 7 steps) to 2.8 min (138 atoms, 4 k-points, 10 steps) on 16 vCPUs (AMD EPYC), summing to 7.4 min.", "r²SCAN single point with band energies, 3 runs (cell with vacuum): from 95 s (69 atoms, 12 k-points, bands at 29 k-points) to 4.6 min (138 atoms, 9 k-points, bands at 14 k-points) on 16 vCPUs (AMD EPYC), summing to 10 min.", "r²SCAN single point with band energies (23 atoms, 36 k-points, bands at 1 k-point): 13 s on 4 vCPUs (AMD EPYC).", "HSE06 single point with band energies (23 atoms, 36 k-points, bands at 1 k-point): 47 s on 16 vCPUs (AMD EPYC).", "HSE06 single point, 2 runs (cell with vacuum): 70 s (46 atoms, 6 k-points) and 3.9 min (92 atoms, 4 k-points) on 16 vCPUs (AMD EPYC).", "Together these used 26 vCPU-hours.", "These runs were for 5 cuts of its faces together."]}}